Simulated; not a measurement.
{"formula": "CrNi2", "space_group": "Immm", "property": "electric field gradients and quadrupole couplings", "method": {"name": "r²SCAN", "program": "our DFT code", "known_error": "In our tests on 74 crystals, none a known magnet or with a U, 83 quadrupole couplings lay typically 10% from the measured ones, but small ones can be far off, and in four salts with nearly degenerate d orbitals Fe's Mössbauer splittings were mostly 1.6 to 3 times too large."}, "notes": ["The gradients are for atoms at rest. Vzz is the tensor's principal value of largest size. A coupling is the size of eQVzz/h, for the isotope's tabulated quadrupole moment Q (Stone, IAEA, INDC(NDS)-0833, 2021).", "The gradient at Ni is less sure than the known error says. In our repeats of gradients over 0.3 × 10²¹ V/m² that passed our other checks, our DFT code's and VASP's sizes differed by over a quarter at 17 of 48 sites of Ni and 12 of 44 of Ir, against 4% of all others.", "The gradients are those of the magnetic state, whose order, uneven filling of the orbitals or slight distortion can give a site a gradient or an asymmetry that the structure's symmetry forbids. Where it makes a site's atoms differ, the largest is given. An NQR line leaves out the hyperfine field of that order, which would split it.", "The remaining notes are on the crystal's structure and ground state.", "r²SCAN puts the magnetic metals Cr, Fe and Co too low in energy beside many of their compounds, so one that has been made can seem unstable, most of all where that element is among its competing phases.", "r²SCAN can give a metal moments that are too large, or that the real one lacks, and can choose the wrong order."], "caution": "Some of these results are doubtful; see the notes after them.", "structure": {"cell": {"a": 2.492, "b": 3.576, "c": 7.476}, "sites": [["Cr", "2a", 0, 0, 0], ["Ni", "4i", 0, 0, 0.3308]], "relaxed_in": "r²SCAN", "starting_structure": "a calculated one from the Alexandria database"}, "values": {"sites": {"Cr": {"Vzz_1e21_V_per_m2": 0.32, "asymmetry": 0.12, "Vzz_axis": "along c (towards a neighbouring Ni)", "isotope": "53Cr", "quadrupole_coupling_size_MHz": 1.16, "highest_NQR_line_MHz": 0.581}, "Ni": {"Vzz_1e21_V_per_m2": 1.43, "asymmetry": 0.76, "isotope": "61Ni", "quadrupole_coupling_size_MHz": 5.61, "highest_NQR_line_MHz": 3.06}}}, "ground_state": {"method": "r²SCAN", "program": "our DFT code", "energy_above_hull_meV_per_atom": 12, "magnetic_order": "antiferromagnetic"}, "notes_on_the_results": {"notes": ["At Cr, a coarser mesh of k-points changes the gradient by 7%.", "By Löwdin's projections, Cr's d orbitals hold 5.15 electrons, and dxy + dx²−y² − (dxz + dyz)/2 − dz² is +0.06, with z along the axis of Vzz. These counts move charge from anions to cations, so they compare only between sites with like neighbours, and to about 0.03 electron. A positive imbalance makes Vzz more positive, but uneven p orbitals, which aren't counted, often outweigh it.", "At Ni, a coarser mesh of k-points may change the gradient by up to a quarter, or by 0.04 × 10²¹ V/m² where it is small.", "The remaining notes are on the crystal's structure and ground state.", "Learned potentials relaxed some other structures of this formula and put them higher, and DFT didn't calculate them, so one may still be lower.", "In its magnetic order, a distortion shifts atoms by up to 0.01 Å, which is averaged out in the structure that is given."]}, "run_times": {"this_property": ["Our DFT code, r²SCAN single point with electric field gradients, 2 runs (12 atoms, spin-polarised): 32 s (700 k-points) and 48 s (1,296 k-points) on 16 vCPUs (AMD EPYC).", "Our DFT code, r²SCAN single point (12 atoms, 1,920 k-points, spin-polarised): 2.1 min on 16 vCPUs (AMD EPYC).", "Together these used 56 vCPU-minutes."]}}